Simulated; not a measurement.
{"formula": "BaZnOSe", "space_group": "Cmcm", "property": "quasiparticle band gap", "method": {"name": "G₀W₀ from r²SCAN, without phonons or spin–orbit coupling, but for the values that name the coupling", "program": "dft", "known_error": "In our tests on 25 oxides such as SnO₂, CaO and LaAlO₃, G₀W₀ from r²SCAN missed 12 measured band gaps by 0.4 eV on average, either way, and lay 0.3 above 13 edges of absorption."}, "notes": ["For the gap with spin–orbit coupling, each band edge is moved as the coupling moves it in r²SCAN.", "Excitons absorb light below this gap: by some tens of meV in a covalent semiconductor, by up to several tenths of an eV in an oxide, and by 1 to 4 eV where molecular ions or separate groups, such as NO₂⁻ or VO₄³⁻, hold them.", "The DFT code gives the quasiparticle levels, and our own scripts extrapolate them in plane waves and k-points and interpolate them onto a denser mesh of k-points."], "values": {"band_gap_eV": 3.54, "gap_type": "direct", "valence_top_at": "Γ", "conduction_bottom_at": "Γ", "least_direct_gap_eV": 3.54, "numerical_error_eV": 0.06, "quasiparticle_weight_at_valence_top": 0.78, "quasiparticle_weight_at_conduction_bottom": 0.82, "gap_between_the_same_states_in_r²SCAN_eV": 2.41, "gap_between_the_same_states_with_bare_exchange_eV": 9.6, "band_gap_with_spin_orbit_eV": 3.5, "least_direct_gap_with_spin_orbit_eV": 3.5}, "structure": {"cell": {"a": 4.082, "b": 13.255, "c": 6.187}, "sites": [["Ba", "4c", 0, 0.3977, 0.25], ["Zn", "4c", 0, 0.0932, 0.25], ["O", "4a", 0, 0, 0], ["Se", "4c", 0, 0.6934, 0.25]], "relaxed_in": "r²SCAN", "starting_structure": "a calculated one from the Open Quantum Materials Database"}, "ground_state": {"method": "r²SCAN", "program": "dft", "energy_above_hull_meV_per_atom": 25, "band_gap_eV": 2.41, "magnetic_order": "none"}, "notes_on_the_results": {"notes": ["On 36 k-points, with the screening and the empty bands cut off at 100 eV, G₀W₀'s gap is an unconverged 3.40 eV. Extrapolating the mesh, from 10 and 36 points, changes that by +0.01 eV. Extrapolating the basis, by runs with harder PAW files and cutoffs of up to 260 eV on a coarser mesh, and by a remainder that is fitted to higher cutoffs in small cells, changes it by +0.13 eV. The numerical error is about ±0.06 eV, mostly from the basis."]}, "run_times": {"this_property": ["G₀W₀@r²SCAN quasiparticle energies with their ground state, 5 runs (8 atoms): from 15 s (6 k-points, 424 bands, 100 eV screening cutoff) to 57 s (36 k-points, 424 bands, 100 eV screening cutoff) on 4 vCPUs (Intel Xeon), summing to 2.7 min.", "G₀W₀@r²SCAN quasiparticle energies with their ground state (8 atoms, 6 k-points, 1,645 bands, 260 eV screening cutoff): 54 s on 16 vCPUs (Intel Xeon).", "r²SCAN single point with band energies (8 atoms, 72 k-points, bands at 10 k-points): 17 s on 4 vCPUs (Intel Xeon).", "r²SCAN+SOC single point with band energies (8 atoms, 72 k-points, with a search for the band edges over many further k-points): 17 s on 16 vCPUs (Intel Xeon).", "Together these used 31 vCPU-minutes."]}}